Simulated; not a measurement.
{"formula": "Nd4PdO7", "space_group": "P-1", "property": "elastic stiffness", "method": {"name": "r²SCAN, from the stresses under strains of about 1% with the atoms relaxed, at 0 K", "program": "our DFT code", "known_error": "In our tests of r²SCAN on semiconductors and insulators without moments, the bulk modulus was typically 6% from the measured one (167 crystals), and the shear modulus 4%, mostly too high (57)."}, "notes": ["The constants are the independent ones, in Voigt's notation, with x along a and y in the plane of a and b.", "The first three moduli are a polycrystal's, as Hill's means of Reuss's and Voigt's bounds, and they give the sound speeds and the Debye temperature. The hydrostatic bulk modulus is a single crystal's, in the limit of zero pressure. The minimum conductivity is Cahill's estimate of what vibrations alone would carry in the same solid fully disordered, at high temperature, and isn't the crystal's.", "An elastically stable crystal can still have unstable vibrations.", "With 4f held in the core, any softening from those electrons' order or their response to a strain is left out. In our tests on 19 such crystals of trivalent lanthanides, eight of them elements, the bulk modulus was typically 4% from the measured one.", "The remaining notes are on the crystal's structure and ground state.", "Nd is calculated as trivalent, with its 4f electrons held in the core, so their moment and levels are left out. Its PAW file is pslibrary's, regenerated with an added f projector that was set by agreement with VASP.", "In our tests on compounds of Rh, Ir, Pd, Pt or Au with oxygen or a halogen, the gap in r²SCAN was typically 30 to 50% narrower than HSE06's, which may itself be too wide."], "structure": {"cell": {"a": 6.978, "b": 7.308, "c": 7.952, "alpha": 69.51, "beta": 71.87, "gamma": 84.02}, "sites": [["Nd", "2i", 0.2098, 0.6052, 0.2688], ["Nd", "2i", 0.2073, 0.6284, 0.7853], ["Nd", "2i", 0.3323, 0.172, 0.6218], ["Nd", "2i", 0.3625, 0.142, 0.1447], ["Pd", "1a", 0, 0, 0], ["Pd", "1b", 0, 0, 0.5], ["O", "2i", 0.0499, 0.9355, 0.2576], ["O", "2i", 0.1529, 0.4163, 0.0958], ["O", "2i", 0.1553, 0.4599, 0.5998], ["O", "2i", 0.2603, 0.8603, 0.9187], ["O", "2i", 0.2925, 0.9268, 0.4925], ["O", "2i", 0.4392, 0.3399, 0.2982], ["O", "2i", 0.4917, 0.2111, 0.8241]], "relaxed_in": "r²SCAN", "starting_structure": "a calculated one from the Materials Project"}, "values": {"bulk_modulus_GPa": 139, "shear_modulus_GPa": 58.5, "young_modulus_GPa": 154, "poisson_ratio": 0.32, "elastically_stable": true, "elastic_constants_GPa": {"C11": 225, "C12": 88.9, "C13": 118, "C22": 178, "C23": 111, "C33": 244, "C44": 60.4, "C55": 77.0, "C66": 58.6, "C14": -1.8, "C15": 15.3, "C16": 5.4, "C24": -0.7, "C25": -7.3, "C26": 9.6, "C34": 28.8, "C35": -3.1, "C36": -0.7, "C45": -5.8, "C46": -7.2, "C56": -2.0}, "density_g_per_cm3": 7.32, "hydrostatic_bulk_modulus_GPa": 136, "bulk_modulus_bounds_GPa": [136, 142], "shear_modulus_bounds_GPa": [55.8, 61.2], "universal_anisotropy_index": 0.53, "bulk_over_shear_modulus": 2.38, "young_moduli_along_x_y_z_GPa": [152, 116, 139], "linear_compressibilities_along_x_y_z_per_TPa": [2.28, 3.64, 1.42], "longitudinal_sound_speed_km_per_s": 5.45, "transverse_sound_speed_km_per_s": 2.83, "mean_sound_speed_km_per_s": 3.16, "debye_temperature_K": 382, "minimum_lattice_thermal_conductivity_W_per_m_K": 1.0}, "ground_state": {"method": "r²SCAN", "program": "our DFT code", "energy_above_hull_meV_per_atom": 4, "magnetic_order_without_4f_moments": "none"}, "run_times": {"this_property": ["Our DFT code, r²SCAN relaxation in a fixed cell for the elastic constants, 13 runs (24 atoms, 60 k-points): from 21 s (3 steps) to 35 s (6 steps) on 16 vCPUs (AMD EPYC), summing to 6.7 min."]}}